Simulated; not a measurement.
{"formula": "CdAlAsSe", "space_group": "R3m", "property": "point defect", "of": {"defect": "Al on Cd's site"}, "method": {"name": "r²SCAN+rVV10 supercell at one k-point, searched from several starting structures in PBEsol, corrected for its size, and set against HSE06's band edges", "program": "VASP 6.6.1, with our DFT code for the band edges and the permittivity, and pydefect 0.10.1 for the correction", "known_error": "This sort of defect wasn't checked systematically, but donors' levels deeper than 0.1 eV were 0.4 eV from measured ones on average, and anion vacancies' 0.6 eV; formation energies were 0.5 eV off for Schottky and Frenkel pairs, nearly all in halides, and a like calculation of neutral oxygen vacancies was 0.8 eV off."}, "notes": ["Charges from +1 to −1 were calculated, in a supercell of 48 atoms whose images lie 11.0 Å apart. There, at one mean-value k-point, away from Γ, VASP relaxed ten defect structures with PBEsol, and then, with r²SCAN+rVV10, the best at each charge that the defect held. A relaxation stops, often at its first step in the second functional, once it is predicted to gain under 4 meV more in the first or 8 meV in the second, and that gain is counted. One that runs out of steps may have up to 50 meV left. The size correction (after Kumagai and Oba) uses a static permittivity of 10.0 to 10.5 by axis.", "The remaining notes are on the crystal's structure and ground state.", "The gap in r²SCAN+rVV10 is typically 20 to 30% too narrow, by our tests."], "caution": "Some of these results are doubtful; see the notes after them.", "values": {"host_band_gap_eV": 2.01, "stable_charges": [1, 0], "transition_levels": [{"charges": "+1/0", "above_valence_band_eV": 1.99, "below_conduction_band_eV": 0.02, "kind": "shallow donor"}], "formation_energy_with_fermi_level_at_valence_band_top_eV": {"+1": -1.1, "0": 0.89}, "formation_energy_with_fermi_level_in_mid_gap_eV": -0.1, "growth_for_these_energies": {"favours_the_defect": "most", "chemical_potentials_from_elements_at_0_K_eV": {"Al": -0.44, "Cd": 0.0}, "in_equilibrium_with": ["the phases into which the crystal would decompose, in its place", "elemental Cd", "solid AlAs from the Materials Project", "solid CdAl₂Se₄ from the Materials Project"]}, "opposite_growth": {"chemical_potentials_from_elements_at_0_K_eV": {"Al": -1.09, "Cd": -0.17}, "in_equilibrium_with": ["the phases into which the crystal would decompose, in its place", "solid CdSe from the Materials Project", "solid CdAs from the Materials Project"], "adds_to_formation_energy_eV": 0.49}}, "structure": {"cell": {"a": 4.104, "c": 20.663}, "sites": [["Cd", "3a", 0, 0, 0], ["Al", "3a", 0, 0, 0.4935], ["As", "3a", 0, 0, 0.1254], ["Se", "3a", 0, 0, 0.6105]], "relaxed_in": "r²SCAN+rVV10", "starting_structure": "a calculated one, made by putting other elements into a structure from the Materials Project or the Crystallography Open Database and relaxing it with the learned potential PET-OMat"}, "ground_state": {"method": "r²SCAN+rVV10", "program": "our DFT code", "energy_above_hull_meV_per_atom": 11, "magnetic_order": "none"}, "notes_on_the_results": {"notes": ["Aligned by the mean electrostatic potential, HSE06's valence-band top lies 0.24 eV below r²SCAN+rVV10's, and its conduction-band bottom 0.14 eV above r²SCAN+rVV10's, whose gap is 1.62 eV with the supercell's settings. Unless it is said below, a deep level stays put while those edges move, so its depth changes by that edge's shift.", "The level (+1/0) is shallow: no deeper state of its electron was found by a search that began in PBEsol, and a hydrogen-like model with a calculated band mass of 0.13 free-electron masses binds it by roughly 0.017 eV.", "At a charge of +1, it has 3 Se at 2.42 Å and 1 As at 2.50 Å, where Cd had 1 As at 2.59 Å and 3 Se at 2.64 Å.", "These energies put the crystal 11 meV per atom above its competing phases of other formulas, which is within the functional's error, so it is taken as level with them, which narrows the chemical potentials' range or fixes them.", "With the Fermi level at the valence-band top, the formation energy is 3.78 eV at a charge of −1. By these runs that charge is never stable, and in a larger cell the defect may not keep it.", "With the Fermi level less than 1.10 eV above the valence-band top its energy is below zero, so it would form until it had pushed the Fermi level back.", "Places off the site weren't searched at a charge of +1, and so small an ion may lie lower at one. Only the nearest neighbours are listed, so longer bonds may be left out."]}, "run_times": {"this_property": ["Our DFT code, r²SCAN single point, 2 runs (4 atoms): 6 s (108 k-points) and 7 s (400 k-points) on 4 vCPUs (Intel Xeon 6975P-C).", "Our DFT code, r²SCAN single point with band energies, 3 runs (4 atoms): from 4 s (108 k-points, bands at 3 k-points) to 10 s (108 k-points, bands at 68 k-points) on 4 vCPUs, summing to 21 s.", "Our DFT code, HSE06 single point (4 atoms, 108 k-points): 13 s on 16 vCPUs (AMD EPYC).", "Our DFT code, r²SCAN DFPT Γ-point phonons, permittivity and Born charges with their ground state (4 atoms, 196 k-points, 9×9×9 k-mesh for the density and further k-points of its own for the field's response): 78 s on 4 vCPUs (AMD EPYC).", "pydefect, finite-size charge corrections, 9 runs: 2 to 3 s each on 4 vCPUs (AMD EPYC), summing to 19 s.", "Its runs, timed or not, include those on the perfect crystal, and any on an element, but not those behind its hull of competing phases."]}}